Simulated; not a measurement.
{"formula": "Sb2S3", "space_group": "Pnma", "property": "relaxed structure and ground state", "method": {"name": "HSEsol", "program": "dft", "in_general": "The crystal is relaxed with density functional theory in a plane-wave PAW code, using HSEsol, a hybrid of PBEsol with a quarter of exact exchange at short range, with spin. DFT starts from a learned potential's guess (PET-MAD or PET-OMat) where that lies near the starting structure, and from the starting structure too where the guess goes far. A few collinear magnetic orders are tried wherever a moment survives, and the relaxation keeps the starting symmetry unless such an order lowers it. All this is at 0 K, for perfectly ordered crystals, without zero-point energy, spin–orbit coupling, a Hubbard U or long-range dispersion forces. Here r²SCAN relaxes each crystal first and searches its magnetic orders. HSEsol then relaxes it again on a coarser k-mesh, and its energy is corrected to the usual mesh by the change that r²SCAN shows between the two. In HSE06, where we tested it, that leaves an error of about 2 meV per atom in an insulator, and up to 20 in a metal. Where both functionals give a crystal no moments and a gap of over 0.15 eV, and r²SCAN shows that the coarser mesh displaces its structure, that is corrected in the same way.", "caveats": ["HSEsol keeps HSE06's screening length, which HSE06's authors chose partly by its agreement with 13 solids' measured band gaps, and this crystal may have been among them."]}, "structure": {"cell": {"a": 11.452, "b": 3.801, "c": 11.118}, "sites": [["Sb", "4c", 0.0308, 0.25, 0.1742], ["Sb", "4c", 0.3526, 0.25, 0.9669], ["S", "4c", 0.0474, 0.25, 0.6225], ["S", "4c", 0.2039, 0.25, 0.3112], ["S", "4c", 0.3749, 0.25, 0.5609]], "relaxed_in": "HSEsol", "starting_structure": "a measured one from the Crystallography Open Database", "before_relaxation": {"space_group": "Pnma", "cell": {"a": 11.314, "b": 3.837, "c": 11.234}, "sites": [["Sb", "4c", 0.0294, 0.25, 0.174], ["Sb", "4c", 0.3506, 0.25, 0.964], ["S", "4c", 0.0498, 0.25, 0.623], ["S", "4c", 0.2078, 0.25, 0.3081], ["S", "4c", 0.3751, 0.25, 0.5612]]}}, "values": {"volume_Å3_per_atom": 24.2, "density_g_per_cm3": 4.66, "formation_energy_eV_per_atom": -0.281, "band_gap_eV": 1.76, "least_direct_gap_eV": 1.9, "magnetic_order": "none"}, "measured": ["Measured at 293 K: a = 11.314 Å, b = 3.837 Å and c = 11.234 Å (Kyono et al., Physics and Chemistry of Minerals, 2002; COD 9007051). The relaxed volume is 0.8% smaller. In the measured cell, the relaxed fractional coordinates put every atom within 0.06 Å of its measured place."], "notes_on_the_results": {"notes": ["Relaxed Sb₂S₃: space group Pnma, 20 atoms in the primitive cell, 24.20 Å³ per atom, 4.66 g/cm³", "Neighbours: Sb1 has 6 S (3 at 2.50 to 2.52 and 3 at 3.09 to 3.17 Å) [SbS₃ trigonal pyramid; 1 more S at 3.75 Å]. Sb2 has 5 S (1 at 2.44, 2 at 2.65 and 2 at 2.81 Å). S1 has 5 Sb (1 at 2.44, 2 at 2.81 and 2 at 3.09 Å). S2 has 3 Sb (1 at 2.50 and 2 at 2.65 Å). S3 has 3 Sb (2 at 2.52 and 1 at 3.17 Å, the nearest two 98° apart). The shortest Sb–Sb distance is 3.80 Å.", "The strongest bonds, judged by their lengths, form chains, and the shortest contact between those is Sb–S at 3.17 Å.", "Formation energy: −0.281 eV per atom, from rhombohedral Sb (space group R-3m) and orthorhombic S₈ (space group Fddd).", "Magnetism: no moments.", "r²SCAN had relaxed the crystal to 26.00 Å³ per atom.", "Band gap (HSEsol): 1.76 eV, indirect, from Γ to the zone-boundary point k = (0, 0, 0.5). At their nearest, the two edges' k-points lie 0.28 Å⁻¹ apart. The least direct gap is 1.90 eV, at Γ. On this structure r²SCAN's gap is 1.50 eV, and its least direct gap is 1.63 eV. Here k is in the reciprocal axes of the conventional cell."]}, "run_times": {"this_calculation": ["r²SCAN single point, 5 runs (20 atoms): from 8 s (12 k-points) to 47 s (20 k-points, spin-polarised) on 4 vCPUs, summing to 2.0 min.", "r²SCAN relaxation, 3 runs (20 atoms): from 41 s (90 k-points, 2 steps) to 2.2 min (20 k-points, 8 steps) on 16 vCPUs, summing to 3.9 min.", "r²SCAN relaxation (20 atoms, 12 k-points, 6 steps): 81 s on 4 vCPUs (Intel Xeon).", "HSEsol relaxation (20 atoms, 12 k-points, 9 steps): 12 min on 16 vCPUs (Intel Xeon).", "HSEsol single point (20 atoms, 12 k-points): 71 s on 16 vCPUs (Intel Xeon).", "r²SCAN single point with band energies (20 atoms, 20 k-points, bands at 59 k-points): 18 s on 16 vCPUs (AMD EPYC).", "r²SCAN single point with band energies, 3 runs (20 atoms, 20 k-points): from 13 s (bands at 5 k-points) to 19 s (bands at 17 k-points) on 4 vCPUs (Intel Xeon), summing to 48 s.", "HSEsol single point with band energies (20 atoms, 24 k-points, bands at 2 k-points): 67 s on 32 vCPUs (Intel Xeon).", "Together these used 5.4 vCPU-hours."]}}